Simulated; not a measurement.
{"material": "amorphous Nb₀.₅Ti₀.₅O₁.₃₇N₀.₅₉ on GaN", "family": "amorphous insulators on GaN and silicon carbide", "design": {"channel": "GaN", "host": "Ti", "guest": "Nb", "share": 0.5, "nitrogen": 0.3}, "what": "one cell of amorphous Nb₀.₅Ti₀.₅O₁.₃₇N₀.₅₉", "formula": "Nb18Ti18N22O48", "method": "Quenched from the melt with the learned potential PET-MAD, which also gave the vibrations, and relaxed with its cell in r²SCAN (our DFT code). The gap with vibrations is from one snapshot, so its difference from the gap at rest is noisy. A gap is at Γ. It passes over one filled level for every 20 anions, and up to as many empty ones that are spread over fewer than ten atoms. The optical permittivity is from r²SCAN in VASP.", "check_against_measurements": {"summary": "Barriers for holes were compared with 18 photoemission values from three groups, mostly of simple oxides on GaN. A change of insulator within one group's values was 0.63 eV off, against 1.03 eV for predicting no change, but among the metal oxides alone it was hardly better than predicting no change. Barriers for electrons failed the same check (1.6 eV off, no better than no change), and oxynitrides, the interface's own dipole and the other properties are unchecked.", "properties": {"barrier for holes": {"bar": "missed, with an error in a change of 0.63 eV, where 0.5 was allowed and predicting no change gives 1.03", "least_change_taken_as_resolved": "0.65 eV"}}, "failed": {"barrier for electrons": "an error in a change of 1.63 eV, against a bar of 0.50 and 1.60 for predicting no change"}}, "known_limit": "Against 12 measured cases on GaN and SiC, ten of this method's conduction edges were within about 0.8 eV, as often high as low. MgO's was about 3 eV too low, and that of an oxide of Al and Ti 1.5 eV too high. So a change in the barrier for electrons between insulators was no better than predicting none.", "caveats": ["By our own rule, a cell is partly crystallised if its cations' strongest Bragg peak is over half a perfect crystal's. Glassy ones have 0.15 to 0.4 of it, and some lie between.", "The hybrid's gaps of these glasses can miss those of real films by about 2 eV either way. Silica's is 9.9 eV against a measured 8.9 (Afanas'ev and Stesmans, 2000), and MgO's barriers on GaN are 2.3 eV for holes and 0.1 for electrons, against a measured 1.2 and 2.8 (Supardan and colleagues, 2019)."], "quench_ps": 14.1, "partly_crystallised": false, "density_g_cm3": 4.35, "optical_permittivity_zz": 6.404, "gap_ev": {"r2scan": 2.506, "hse06": 3.366, "dielectric_dependent_pbe0": 3.381, "dielectric_dependent_pbe0_with_vibrations": 3.009}, "cations": {"Nb": {"anions_around": 5.611, "median_bond_angstrom": 1.996}, "Ti": {"anions_around": 5.778, "median_bond_angstrom": 1.98}}, "largest_force_left_ev_angstrom": 0.061, "structure_from_learned_potential": {"lattice_angstrom": [[11.218, 0.0, 0.0], [0.0, 11.218, 0.0], [0.0, 0.0, 11.218]], "sites_fractional": [["O", 0.7605, 0.8506, 0.6495], ["O", 0.6479, 0.0601, 0.5477], ["O", 0.7079, 0.4658, 0.2889], ["O", 0.65, 0.7657, 0.9266], ["O", 0.7254, 0.5535, 0.7778], ["O", 0.8034, 0.0024, 0.3278], ["Nb", 0.9441, 0.552, 0.4533], ["Nb", 0.9589, 0.5856, 0.1535], ["Ti", 0.4495, 0.383, 0.7534], ["Nb", 0.3444, 0.4313, 0.2469], ["Nb", 0.2301, 0.6702, 0.1135], ["Nb", 0.6226, 0.9375, 0.9289], ["Ti", 0.6757, 0.5681, 0.1637], ["N", 0.8108, 0.9697, 0.8514], ["O", 0.9147, 0.4148, 0.1577], ["O", 0.1556, 0.0396, 0.1548], ["Nb", 0.128, 0.2613, 0.4513], ["N", 0.8064, 0.6461, 0.0973], ["O", 0.153, 0.0772, 0.7234], ["Ti", 0.2365, 0.2218, 0.1189], ["O", 0.3696, 0.1128, 0.1656], ["O", 0.269, 0.1534, 0.9539], ["Ti", 0.6595, 0.7535, 0.5566], ["Nb", 0.6537, 0.3236, 0.3647], ["O", 0.1559, 0.5477, 0.1974], ["O", 0.5805, 0.5972, 0.5552], ["N", 0.8227, 0.2595, 0.9522], ["O", 0.0345, 0.9534, 0.3779], ["O", 0.3218, 0.5205, 0.3849], ["Ti", 0.9276, 0.2891, 0.2621], ["Ti", 0.9893, 0.1377, 0.7473], ["Nb", 0.0045, 0.0282, 0.2239], ["O", 0.0585, 0.714, 0.0711], ["Ti", 0.8436, 0.2675, 0.5482], ["O", 0.426, 0.988, 0.5154], ["O", 0.4328, 0.4393, 0.6057], ["N", 0.2296, 0.6189, 0.9516], ["O", 0.2301, 0.907, 0.9572], ["Nb", 0.7221, 0.5015, 0.6188], ["O", 0.0016, 0.1067, 0.9026], ["O", 0.2415, 0.2984, 0.2828], ["N", 0.8106, 0.2522, 0.3728], ["O", 0.5275, 0.8039, 0.6468], ["Ti", 0.0587, 0.6475, 0.9058], ["O", 0.2913, 0.7793, 0.744], ["O", 0.5412, 0.9473, 0.2567], ["N", 0.9454, 0.6364, 0.3108], ["Nb", 0.8515, 0.0646, 0.9949], ["N", 0.6732, 0.3484, 0.5295], ["N", 0.6001, 0.0333, 0.7789], ["Nb", 0.0894, 0.0047, 0.5284], ["N", 0.4155, 0.7475, 0.4301], ["O", 0.0936, 0.2809, 0.0666], ["Ti", 0.4792, 0.7951, 0.282], ["N", 0.2886, 0.3797, 0.8382], ["O", 0.6428, 0.8323, 0.4201], ["O", 0.49, 0.3761, 0.2901], ["N", 0.474, 0.9757, 0.0071], ["N", 0.0798, 0.8043, 0.7984], ["N", 0.0562, 0.3012, 0.7907], ["Nb", 0.3237, 0.9601, 0.0861], ["N", 0.0059, 0.1899, 0.5466], ["N", 0.3323, 0.8126, 0.1766], ["O", 0.3239, 0.3527, 0.0784], ["O", 0.6016, 0.3322, 0.7957], ["O", 0.0483, 0.1827, 0.306], ["Ti", 0.5443, 0.1121, 0.1282], ["Ti", 0.6637, 0.3339, 0.9488], ["Ti", 0.2154, 0.9134, 0.7969], ["Ti", 0.9175, 0.8296, 0.7408], ["N", 0.1883, 0.8738, 0.5715], ["O", 0.2964, 0.6446, 0.5934], ["Nb", 0.4764, 0.0724, 0.6607], ["Ti", 0.4095, 0.5717, 0.5121], ["N", 0.797, 0.6218, 0.5279], ["Nb", 0.377, 0.8328, 0.5719], ["O", 0.5694, 0.6793, 0.2141], ["Nb", 0.1393, 0.714, 0.6497], ["O", 0.178, 0.3636, 0.5773], ["N", 0.8962, 0.4192, 0.6083], ["O", 0.9335, 0.9464, 0.0949], ["Nb", 0.976, 0.3377, 0.9563], ["O", 0.9735, 0.7546, 0.6091], ["O", 0.3687, 0.978, 0.7386], ["Nb", 0.656, 0.0077, 0.379], ["N", 0.5716, 0.2466, 0.0496], ["N", 0.6919, 0.0327, 0.0541], ["O", 0.4658, 0.5123, 0.8674], ["O", 0.0964, 0.5677, 0.755], ["O", 0.9, 0.1552, 0.1562], ["O", 0.6621, 0.4964, 0.0123], ["O", 0.0846, 0.578, 0.534], ["Ti", 0.3416, 0.4889, 0.9589], ["O", 0.2108, 0.1138, 0.4735], ["O", 0.8221, 0.1724, 0.6881], ["O", 0.5977, 0.1606, 0.3022], ["Ti", 0.0603, 0.4267, 0.674], ["Ti", 0.745, 0.0174, 0.6976], ["Nb", 0.2485, 0.2212, 0.8055], ["N", 0.9757, 0.507, 0.9533], ["N", 0.3943, 0.2148, 0.7057], ["O", 0.0088, 0.3927, 0.3837], ["O", 0.8847, 0.7132, 0.8609], ["O", 0.9586, 0.985, 0.6547], ["O", 0.3747, 0.5607, 0.126], ["Ti", 0.7498, 0.6391, 0.924]]}, "structure_after_r2scan": {"lattice_angstrom": [[11.298, 0.193, -0.157], [0.193, 11.108, 0.043], [-0.157, 0.043, 10.987]], "sites_fractional": [["O", 0.753, 0.8638, 0.6434], ["O", 0.6706, 0.0675, 0.5081], ["O", 0.6879, 0.465, 0.2991], ["O", 0.6536, 0.7684, 0.9222], ["O", 0.7434, 0.5157, 0.8099], ["O", 0.8303, 0.9843, 0.2974], ["Nb", 0.926, 0.6045, 0.497], ["Nb", 0.9695, 0.588, 0.1719], ["Ti", 0.438, 0.3696, 0.7486], ["Nb", 0.3433, 0.4219, 0.2505], ["Nb", 0.2323, 0.6771, 0.1182], ["Nb", 0.5993, 0.9355, 0.9159], ["Ti", 0.7009, 0.5772, 0.1751], ["N", 0.8527, 0.9983, 0.8138], ["O", 0.8929, 0.4337, 0.1738], ["O", 0.1648, 0.043, 0.1517], ["Nb", 0.1396, 0.2549, 0.4512], ["N", 0.8218, 0.6623, 0.0967], ["O", 0.1472, 0.0644, 0.7441], ["Ti", 0.213, 0.2103, 0.1299], ["O", 0.3742, 0.1204, 0.1624], ["O", 0.2438, 0.1679, 0.9606], ["Ti", 0.6343, 0.7491, 0.5601], ["Nb", 0.6563, 0.3168, 0.365], ["O", 0.1507, 0.5546, 0.2054], ["O", 0.5729, 0.5799, 0.5999], ["N", 0.8087, 0.2784, 0.944], ["O", 0.0495, 0.9265, 0.3561], ["O", 0.3309, 0.5351, 0.3754], ["Ti", 0.9357, 0.2906, 0.2521], ["Ti", 0.9772, 0.1179, 0.7372], ["Nb", 0.9881, 0.0192, 0.2144], ["O", 0.0607, 0.7211, 0.077], ["Ti", 0.8757, 0.2828, 0.5218], ["O", 0.4278, 0.9756, 0.5254], ["O", 0.4161, 0.4243, 0.5973], ["N", 0.2308, 0.621, 0.9579], ["O", 0.231, 0.8889, 0.9799], ["Nb", 0.7183, 0.4867, 0.6418], ["O", 0.9955, 0.1391, 0.9129], ["O", 0.2342, 0.2963, 0.2945], ["N", 0.8166, 0.2495, 0.3595], ["O", 0.5302, 0.8015, 0.6852], ["Ti", 0.0538, 0.6521, 0.9122], ["O", 0.2866, 0.7673, 0.7582], ["O", 0.5449, 0.9467, 0.2453], ["N", 0.9219, 0.6295, 0.328], ["Nb", 0.8423, 0.0953, 0.9792], ["N", 0.6901, 0.3482, 0.5296], ["N", 0.6033, 0.0428, 0.7613], ["Nb", 0.0937, 0.994, 0.5065], ["N", 0.4637, 0.738, 0.4634], ["O", 0.0671, 0.29, 0.0901], ["Ti", 0.4997, 0.7955, 0.2981], ["N", 0.2767, 0.3893, 0.8339], ["O", 0.6552, 0.8371, 0.4133], ["O", 0.4817, 0.3507, 0.3037], ["N", 0.4622, 0.9758, 0.9989], ["N", 0.0743, 0.8114, 0.7921], ["N", 0.0463, 0.3044, 0.7809], ["Nb", 0.3244, 0.9586, 0.1065], ["N", 0.0175, 0.1761, 0.5446], ["N", 0.3429, 0.8103, 0.1984], ["O", 0.3036, 0.3529, 0.0858], ["O", 0.6014, 0.3373, 0.7633], ["O", 0.0481, 0.1634, 0.2998], ["Ti", 0.542, 0.1215, 0.1076], ["Ti", 0.6432, 0.3641, 0.9303], ["Ti", 0.2069, 0.9077, 0.8158], ["Ti", 0.9067, 0.845, 0.7365], ["N", 0.1966, 0.866, 0.567], ["O", 0.3049, 0.6474, 0.5943], ["Nb", 0.4557, 0.0669, 0.6681], ["Ti", 0.4164, 0.5674, 0.5126], ["N", 0.7686, 0.6355, 0.5576], ["Nb", 0.3803, 0.8204, 0.6023], ["O", 0.5827, 0.685, 0.2178], ["Nb", 0.1432, 0.712, 0.6461], ["O", 0.1838, 0.3472, 0.5859], ["N", 0.9044, 0.4441, 0.601], ["O", 0.9414, 0.9583, 0.0665], ["Nb", 0.9699, 0.3371, 0.9448], ["O", 0.9725, 0.7485, 0.591], ["O", 0.3648, 0.9627, 0.7504], ["Nb", 0.679, 0.0001, 0.3508], ["N", 0.5618, 0.2576, 0.0211], ["N", 0.6874, 0.0279, 0.0248], ["O", 0.4775, 0.4751, 0.8909], ["O", 0.1011, 0.5739, 0.7614], ["O", 0.8846, 0.1563, 0.1473], ["O", 0.6665, 0.5117, 0.0296], ["O", 0.097, 0.5712, 0.5392], ["Ti", 0.3384, 0.4795, 0.9677], ["O", 0.2197, 0.0993, 0.4671], ["O", 0.8301, 0.1829, 0.6615], ["O", 0.6185, 0.1541, 0.269], ["Ti", 0.0686, 0.4389, 0.6698], ["Ti", 0.7401, 0.0339, 0.6694], ["Nb", 0.2238, 0.232, 0.8066], ["N", 0.9816, 0.51, 0.9598], ["N", 0.3726, 0.2099, 0.7128], ["O", 0.0073, 0.365, 0.394], ["O", 0.8844, 0.7177, 0.8501], ["O", 0.9662, 0.9753, 0.6247], ["O", 0.3729, 0.5564, 0.1351], ["Ti", 0.7621, 0.6434, 0.9332]]}, "run_times": ["r²SCAN and HSE06 on the channel's crystal in our DFT code (4 atoms): 11 s on 16 vCPUs (Intel Xeon).", "melt, quench and vibrations of the glass with PET-MAD, 6 runs (106 atoms): 2,206 to 2,935 s each on 4 vCPUs (AMD EPYC).", "r²SCAN relaxation of the glass in our DFT code, with no result: 943 s on 16 vCPUs (Intel Xeon).", "r²SCAN relaxation of the glass in our DFT code, 5 runs (106 atoms): 494 to 1,170 s each on 16 vCPUs (Intel Xeon).", "levels of the glass in our DFT code, once with HSE06 and twice with dielectric-dependent PBE0, 5 runs (106 atoms): 465 to 590 s each on 16 vCPUs (Intel Xeon).", "melt and quench of the insulator on the channel with PET-MAD, 10 runs (288 atoms): 866 to 2,618 s each on 16 vCPUs (AMD EPYC, Intel Xeon).", "r²SCAN relaxation of the stack in our DFT code, 10 runs (378 atoms): 513 to 1,168 s each on 16 vCPUs (Intel Xeon)."]}